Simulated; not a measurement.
{"formula": "Tl2HgTeSe", "space_group": "P2_1/m", "property": "Bader charges", "method": {"name": "r²SCAN+rVV10, with Bader's analysis of the density", "program": "our DFT code", "known_error": "In our tests on over 100 crystals, our DFT code's and VASP's mean charges of an element differed by 0.01 e in the median, and by about 0.3 e at most, in perchlorates, where our DFT code's match a calculation with all the electrons."}, "notes": ["Sites are numbered by element in the order of the structure's list, and are given only where an element's atoms differ by 0.05 e or more.", "A Bader charge is not an oxidation state: in a salt it's usually smaller, and in an alloy it also counts how the atoms share the space.", "Our own script averages the atoms' charges, and gives any maximum of the density on a bond between two like atoms of a non-metal or metalloid to those atoms.", "The values leave out spin–orbit coupling.", "The remaining notes are on the crystal's structure and ground state.", "Without spin–orbit coupling, a narrow gap in r²SCAN+rVV10 of a compound of Sb, Te, Hg or Tl can be too wide as well as too narrow."], "values": {"mean_charges_e": {"Tl": 0.49, "Hg": 0.18, "Te": -0.42, "Se": -0.75}, "charges_of_unlike_sites_e": {"Tl1": 0.46, "Tl2": 0.52}, "mean_basin_volumes_Å3": {"Tl": 30.6, "Hg": 25.0, "Te": 37.3, "Se": 31.7}}, "structure": {"cell": {"a": 7.618, "b": 4.62, "c": 8.88, "beta": 96.4}, "sites": [["Tl", "2e", 0.0853, 0.25, 0.3865], ["Tl", "2e", 0.2781, 0.25, 0.9814], ["Hg", "2e", 0.5744, 0.25, 0.6664], ["Te", "2e", 0.6398, 0.25, 0.3301], ["Se", "2e", 0.8826, 0.25, 0.8356]], "relaxed_in": "r²SCAN+rVV10", "starting_structure": "a calculated one from the Alexandria database"}, "ground_state": {"method": "r²SCAN+rVV10", "program": "our DFT code", "energy_above_hull_meV_per_atom": 5, "magnetic_order": "none"}, "run_times": {"this_property": ["Our DFT code, r²SCAN+rVV10 single point with Bader charges (10 atoms, 120 k-points): 52 s on 4 vCPUs (Intel Xeon)."]}}